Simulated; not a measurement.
{"formula": "LaTiSbO6", "space_group": "P-31c", "property": "electronic permittivity and Born charges", "method": {"name": "HSE06 perturbation theory, with the ions held, on the structure from r²SCAN", "program": "dft", "known_error": "In our tests of HSE06 on 19 crystals without moments, the electronic permittivity was typically 2% from the measured one, and at worst 35% too low."}, "notes": ["The indices and the reflectance, at normal incidence, hold well below the gap and above the vibrations, and the polarisability is by Clausius and Mossotti's relation. A single permittivity is a mean over directions, and the single index and the reflectance follow from the mean electronic permittivity. The principal indices are listed lowest first, and the birefringence is their spread.", "Tensors have x along a and y in the plane of a and b, and a Born tensor is that of the atom at its site's listed position, with a row for each direction of the field.", "The structure's stability wasn't tested in HSE06.", "The values leave out spin–orbit coupling.", "The remaining notes are on the crystal's structure and ground state.", "In a wide-gap oxide of Ti, V, Nb, Ta, Mo or W, the gap in r²SCAN is typically 0 to 15% below the measured edge of absorption, by our tests."], "caution": "The crystal's structure or ground state is in some doubt; see the notes after the results.", "structure": {"cell": {"a": 5.226, "c": 10.372}, "sites": [["La", "2b", 0, 0, 0], ["Ti", "2c", "1/3", "2/3", 0.25], ["Sb", "2d", "2/3", "1/3", 0.25], ["O", "12i", 0.002, 0.3754, 0.1445]], "relaxed_in": "r²SCAN", "starting_structure": "a calculated one from the Alexandria database"}, "values": {"electronic_permittivity": 3.96, "refractive_index": 1.99, "principal_refractive_indices": [1.887, 2.039, 2.039], "birefringence": 0.151, "reflectance_below_the_gap": 0.11, "electronic_polarisability_Å3_per_formula_unit": 14.5, "electronic_permittivity_tensor": [[4.16, 0, 0], [0, 4.16, 0], [0, 0, 3.56]], "born_charges_e": [{"site": "La", "mean": 4.52, "tensor": [[4.17, 0.14, 0], [-0.14, 4.17, 0], [0, 0, 5.22]]}, {"site": "Ti", "mean": 5.08, "tensor": [[5.72, 0, 0], [0, 5.72, 0], [0, 0, 3.79]]}, {"site": "Sb", "mean": 4.62, "tensor": [[5.34, 0, 0], [0, 5.34, 0], [0, 0, 3.18]]}, {"site": "O", "mean": -2.37, "tensor": [[-2.51, -0.46, 0.12], [-0.52, -2.56, -0.9], [0.21, -0.91, -2.03]]}]}, "ground_state": {"method": "r²SCAN", "program": "dft", "energy_above_hull_meV_per_atom": 8, "magnetic_order": "none"}, "notes_on_the_results": {"notes": ["The remaining notes are on the crystal's structure and ground state.", "The crystal lies 8 meV per atom above another structure of this formula, one built by analogy with a form of LaTiTaO₆, in space group Pna2_1."]}, "run_times": {"this_property": ["HSE06 single point (18 atoms, 12 k-points): 7 s on 16 vCPUs (AMD EPYC).", "HSE06 DFPT permittivity and Born charges with their ground state (18 atoms, 12 k-points, further k-points of its own for the field's response): 30 s on 16 vCPUs (AMD EPYC).", "Together these used 9.9 vCPU-minutes."]}}